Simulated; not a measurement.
{"formula": "Sc2TeSe2", "space_group": "Immm", "property": "point defect", "of": {"defect": "Se vacancy"}, "method": {"name": "r²SCAN+rVV10 supercell at one k-point, searched from several starting structures in PBEsol, corrected for its size, and set against HSE06's band edges", "program": "VASP 6.6.1, with our DFT code for the band edges and the permittivity, and pydefect 0.10.1 for the correction", "known_error": "Seven anion vacancies' levels were 0.6 eV from measured ones on average; formation energies were 0.5 eV off for Schottky and Frenkel pairs, nearly all in halides, and a like calculation of neutral oxygen vacancies was 0.8 eV off."}, "notes": ["Charges from +2 to 0 were calculated, in a supercell of 50 atoms whose images lie 11.4 Å apart. There, at one mean-value k-point, away from Γ, VASP relaxed six defect structures with PBEsol, and then, with r²SCAN+rVV10, the best at each charge that the defect held. A relaxation stops, often at its first step in the second functional, once it is predicted to gain under 4 meV more in the first or 8 meV in the second, and that gain is counted. One that runs out of steps may have up to 50 meV left. The size correction (after Kumagai and Oba) uses a static permittivity of 17 to 25 by axis.", "The remaining notes are on the crystal's structure and ground state.", "Without spin–orbit coupling, a narrow gap in r²SCAN+rVV10 of a compound of Sb, Te, Hg or Tl can be too wide as well as too narrow.", "With spin–orbit coupling a gap in r²SCAN+rVV10 is usually too narrow, so it needn't be nearer the real one than the gap without."], "caution": "Some of these results are doubtful; see the notes after them.", "structure": {"cell": {"a": 3.96, "b": 5.354, "c": 12.522}, "sites": [["Sc", "4i", 0, 0, 0.1687], ["Te", "2b", 0, 0.5, 0.5], ["Se", "4j", 0.5, 0, 0.3142]], "relaxed_in": "r²SCAN+rVV10", "starting_structure": "a calculated one, made by putting other elements into a structure from the Materials Project or the Crystallography Open Database and relaxing it with the learned potential PET-OMat"}, "values": {"host_band_gap_eV": 1.34, "stable_charges": [2, 0], "further_charges_may_be_stable": true, "transition_levels": [{"charges": "+2/0", "above_valence_band_eV": null, "below_conduction_band_eV": null}], "formation_energy_with_fermi_level_at_valence_band_top_eV": {"+2": 0.31, "0": null}, "formation_energy_with_fermi_level_in_mid_gap_eV": 1.65, "growth_for_these_energies": {"favours_the_defect": "most", "chemical_potentials_from_elements_at_0_K_eV": {"Se": -1.92}, "in_equilibrium_with": ["the phases into which the crystal would decompose, in its place", "solid Sc₂Se₃ from the Materials Project", "solid Sc₃Se₄ (structure by analogy)"]}, "opposite_growth": {"chemical_potentials_from_elements_at_0_K_eV": {"Se": -0.89}, "in_equilibrium_with": ["the phases into which the crystal would decompose, in its place", "elemental Te", "solid Sc₂Se₃ from the Materials Project", "solid Sc₂Te₃ from the Materials Project"], "adds_to_formation_energy_eV": 1.03}}, "ground_state": {"method": "r²SCAN+rVV10", "program": "our DFT code", "energy_above_hull_meV_per_atom": 33, "magnetic_order": "none"}, "notes_on_the_results": {"notes": ["Aligned by the mean electrostatic potential, HSE06's valence-band top lies 0.16 eV below r²SCAN+rVV10's, and its conduction-band bottom 0.26 eV above r²SCAN+rVV10's, whose gap is 0.91 eV with the supercell's settings. These values leave out spin–orbit coupling, which narrows the ground state's gap by 0.15 eV. Unless it is said below, a deep level stays put while those edges move, so its depth changes by that edge's shift.", "At a charge of +2, its 4 nearest Sc (at first 2.69 Å away) move about 0.3 Å outwards. At a charge of 0, its 4 nearest Sc (at first 2.69 Å away) move about 0.05 Å outwards.", "These energies put the crystal 33 meV per atom above its competing phases of other formulas, so it is taken as level with them, which narrows the chemical potentials' range or fixes them.", "No run was made at a negative charge, since the search stops where PBEsol shows no level of the defect's own for more electrons, so such a state isn't ruled out.", "These numbers aren't settled, and are only for information. With the Fermi level at the valence-band top, the formation energy came out at 2.29 eV at a charge of 0. Counted from the valence-band top, the runs put the level (+2/0) at 0.99 eV.", "The energy at a charge of 0 and the levels beside it aren't settled, since they turn on whether one of its orbitals shifts with a band edge from r²SCAN to HSE06."]}, "run_times": {"this_property": ["Our DFT code, r²SCAN single point, 2 runs (5 atoms): 7 s (72 k-points) and 12 s (320 k-points) on 4 vCPUs (AMD EPYC).", "Our DFT code, r²SCAN single point with band energies, 2 runs (5 atoms, 72 k-points): 8 s (bands at 28 k-points) and 10 s (bands at 78 k-points) on 4 vCPUs (AMD EPYC).", "Our DFT code, HSE06 single point with band energies (5 atoms, 135 k-points, bands at 6 k-points): 76 s on 16 vCPUs (AMD EPYC).", "Our DFT code, r²SCAN single point with band energies (5 atoms, 144 k-points, bands at 4 k-points): 7 s on 4 vCPUs (AMD EPYC).", "Our DFT code, r²SCAN DFPT Γ-point phonons, permittivity and Born charges with their ground state (5 atoms, 135 k-points, further k-points of its own for the field's response): 27 s on 16 vCPUs (AMD EPYC).", "pydefect, finite-size charge corrections, 4 runs: 2 s each on 4 vCPUs, summing to 8 s.", "Its runs, timed or not, include those on the perfect crystal, and any on an element, but not those behind its hull of competing phases."]}}